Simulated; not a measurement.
{"formula": "Ba2LaNpO6", "space_group": "P2_1/c", "property": "relaxed structure and formation energy", "method": {"name": "r²SCAN+U (U = 1 eV on Np)", "program": "dft", "known_error": "On 18 oxides and halides of Np and Pu in our tests, each left out of the fit of its elements' energies, it missed measured formation enthalpies by 0.04 eV per atom on average, but, partly against estimated enthalpies, it put some halides 0.05 to 0.27 too low."}, "notes": ["A learned potential took the relaxation's first steps, and DFT finished it. No distortion of lower symmetry was looked for, except any that an order of spins or orbitals brings, so the crystal may be unstable against one.", "The values with spin–orbit coupling rest on a further run, with no atom moved and the spins started along c. All the others leave it out.", "The hull is built from a list of measured and predicted phases of these elements, in the same method. Most of those were relaxed by a learned potential and then loosely by DFT, which in a few left the potential's cell as it was.", "The energies of the metals with a U, and of O₂, F₂ and Cl₂, each have a shift that is fitted to measured formation enthalpies.", "A label such as O1 counts that element's sites, in the structure's order.", "Through its 9 O, Ba shares faces with 1 La and 1 Np, edges with 6 Ba, 3 La and 3 Np, and corners with 6 Ba. Through its 6 O, La shares faces with 2 Ba, edges with 6 Ba, and corners with 6 Np. Through its 6 O, Np shares faces with 2 Ba, edges with 6 Ba, and corners with 6 La.", "The formation energy is relative to bcc Ba, double hcp La, Np's fitted energy and O₂'s fitted energy.", "The moments on neptunium are the spins alone, without the orbital moment, which opposes the spin and is usually as large or larger. The real moments on neptunium, and their order, may be quite different, or they may vanish.", "Neptunium has no stable isotope, so this crystal is radioactive.", "Its gap is called direct or indirect in the zone of the magnetic cell, which is twice as large as the crystal's primitive cell and folds its bands.", "The formation energy isn't corrected for spin–orbit coupling.", "In our tests on NpO₂ and PuO₂, the gap in r²SCAN+U was 0.9 to 1.4 eV too narrow (against the measured gaps in McCleskey et al., J. Appl. Phys. 113, 013515, 2013).", "With spin–orbit coupling a gap in r²SCAN+U is usually too narrow, so it needn't be nearer the real one than the gap without.", "r²SCAN+U can choose the wrong magnetic order, or give one to a crystal that really has none."], "caution": "Some of these results are doubtful; see the notes after them.", "structure": {"cell": {"a": 6.282, "b": 6.283, "c": 10.823, "beta": 124.98}, "sites": [["Ba", "4e", 0.2565, 0.0285, 0.7501], ["La", "2a", 0, 0, 0], ["Np", "2d", 0.5, 0, 0.5], ["O", "4e", 0.1778, 0.0248, 0.2642], ["O", "4e", 0.2717, 0.6993, 0.0418], ["O", "4e", 0.3473, 0.2282, 0.0474]], "relaxed_in": "r²SCAN+U (U = 1 eV on Np)", "before_relaxation": {"source": "a calculated one from the Alexandria database", "space_group": "P2_1/c", "cell": {"a": 6.309, "b": 6.332, "c": 10.896, "beta": 125.08}, "sites": [["Ba", "4e", 0.2585, 0.028, 0.7503], ["La", "2a", 0, 0, 0], ["Np", "2d", 0.5, 0, 0.5], ["O", "4e", 0.1839, 0.0225, 0.2649], ["O", "4e", 0.2761, 0.7045, 0.0419], ["O", "4e", 0.3423, 0.2308, 0.0461]]}}, "values": {"formation_energy_eV_per_atom": -3.408, "energy_above_hull_meV_per_atom": 0, "band_gap_eV": 1.79, "gap_is_direct": true, "least_direct_gap_eV": 1.79, "density_g_per_cm3": 7.08, "volume_Å3_per_atom": 17.5, "magnetic_order": "antiferromagnetic", "kind_of_order_is_decided_in_this_method": true, "net_moment_μB_per_formula_unit": 0.0, "band_gap_with_spin_orbit_eV": 1.58, "dimensions_of_bonding": 3, "is_polar": false, "nearest_neighbours_Å": {"Np–O": 2.14, "La–O": 2.41, "Ba–O": 2.66}, "neighbours": {"Ba": "9 O at 2.66 to 3.53 Å [2 more O at 3.66 to 3.73 Å]", "La": "6 O at 2.41 Å [LaO₆ octahedron]", "Np": "6 O (2 at 2.14, 2 at 2.16 and 2 at 2.17 Å) [NpO₆ octahedron]", "O1": "1 Np at 2.17 Å, 1 La at 2.41 Å and 3 Ba (1 at 2.66, 1 at 2.87 and 1 at 3.53 Å)", "O2": "1 Np at 2.14 Å, 1 La at 2.41 Å and 3 Ba (1 at 2.72, 1 at 3.02 and 1 at 3.18 Å)", "O3": "1 Np at 2.16 Å, 1 La at 2.41 Å and 3 Ba (1 at 2.71, 1 at 2.99 and 1 at 3.19 Å)"}, "shortest_distances_of_other_pairs_Å": {"Ba–Np": 3.7, "Ba–La": 3.7}, "lowest_mixture_of_other_formulas": [{"formula": "Ba3NpO6", "space_group": "P2_1/c", "share_of_atoms": 0.5, "formation_energy_eV_per_atom": -3.19, "structure_is_from": "our own calculations"}, {"formula": "La2O3", "space_group": "P-3m1", "share_of_atoms": 0.25, "formation_energy_eV_per_atom": -3.771, "structure_is_from": "the Materials Project"}, {"formula": "BaNpO3", "space_group": "Pnma", "share_of_atoms": 0.25, "formation_energy_eV_per_atom": -3.444, "structure_is_by_analogy": true}], "energy_above_that_mixture_meV_per_atom": -9}, "notes_on_the_results": {"notes": ["The lowest orders that were compared lie within 1 meV per magnetic atom of each other, so in this method the crystal would order only below about 10 K, if at all, unless other pairs of spins couple more strongly.", "Learned potentials relaxed some other structures of this formula and put them higher, and DFT didn't calculate them. The nearest is in space group Fm-3m, and is estimated to lie about 65 meV per atom higher.", "The relaxed crystal is itself among the listed phases, one from Alexandria.", "Occupations of the f shells' natural orbitals, out of 1 for each spin, with U = 1 eV on Np: Np, majority 1.00, 0.99, 0.30, 0.28, 0.19, 0.09 × 2 and minority 0.18 × 2, 0.17, 0.08 × 2, 0.05, 0.00. These 5f orbitals are found without spin–orbit coupling, which would mix them, so the real states are combinations of them.", "The electrons with a U may settle in several states, and this is the lowest that a search found in this cell.", "Its band edges weren't searched for again with spin–orbit coupling, so its gap with that may be too wide."]}, "run_times": {"relaxation_and_ground_state": ["The learned potential PET-OMat, first guess at the structure, which DFT may not use (20 atoms): 9 s on 4 vCPUs (AMD EPYC).", "r²SCAN+U single point, 6 runs (20 atoms): from 18 s (24 k-points, light settings) to 1.7 min (36 k-points, spin-polarised) on 4 vCPUs (Intel Xeon), summing to 6.4 min.", "r²SCAN+U single point, 13 runs (spin-polarised): from 17 s (40 atoms, 12 k-points, light settings) to 2.1 min (20 atoms, 108 k-points) on 16 vCPUs, summing to 11 min.", "r²SCAN+U search for the lowest filling of the orbitals (20 atoms, 8 k-points, spin-polarised, light settings): 55 s on 4 vCPUs (Intel Xeon).", "r²SCAN+U search for the lowest filling of the orbitals (40 atoms, 9 k-points, spin-polarised, light settings): 18 s on 16 vCPUs (AMD EPYC).", "r²SCAN+U relaxation (20 atoms, 36 k-points, spin-polarised, 6 steps): 1.9 min on 16 vCPUs (Intel Xeon).", "r²SCAN+U single point with band energies, 3 runs (40 atoms, spin-polarised): from 54 s (54 k-points, bands at 5 k-points) to 99 s (12 k-points, bands at 11 k-points) on 16 vCPUs, summing to 4.0 min.", "r²SCAN+U+SOC single point with band energies (40 atoms, 12 k-points, bands at 11 k-points): 19 min on 16 vCPUs (Intel Xeon).", "Together these used 10 vCPU-hours."]}}